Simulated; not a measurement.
{"step": "(EtCp)* → cyclo[C(CHCH3)CHCHCHCH]* + H*", "abbreviations": {"EtCp": "ethylcyclopentadienyl, C7H9"}, "face": "Ir(111)", "about": "Part of a network of reactions for the thermal atomic layer deposition of Ir on itself. The slab was cut from the crystal at rev-vdW-DF2's lattice (a = 3.859 Å), and is 11.1 Å thick, with its lowest 67% of atoms held. In rev-vdW-DF2's tests of this slab with Cl, CO and an adatom, a finer k-mesh than the energies' moved an energy of adsorption by up to 0.02 eV (1.0%), a wider cell (where the site was the same) by 0.05 eV (2.3%), and more held layers by 0.06 eV (2.9%), where the percentages are of those energies' mean size.", "method": "Plane-wave PAW DFT in our DFT code. rev-vdW-DF2 made the structures and vibrations, from starts that learned potentials proposed, and r²SCAN+rVV10, optB88-vdW and RPBE are single points on those structures. optB88-vdW is close kin to rev-vdW-DF2, so their agreement shows little, and RPBE has no dispersion, so it binds large fragments too weakly. A star marks what is adsorbed. Each fragment is alone in its cell on a clean face, where a film that grows is crowded and rough. Energies are electronic, with no zero-point energy unless they say so. The slab is Ir96, with its lowest 64 atoms held, in a cell of 1.03 nm² by 30 Å, with a dipole correction. Its k-mesh is 2×2 shifted for structures and 3×3 shifted for energies, which are extrapolated from a Gaussian smearing of 0.2 eV. Each energy had a search for lower electronic states. rev-vdW-DF2's also tested for a magnet, and the other methods have spin only where it found one. Wavenumbers are with the slab held still, so by the reduced mass the stretch of a bond to one of its atoms is too low, by up to about half where that atom is much the lighter. Reactants and products are each at their lowest found, and apart, from runs that aren't among those timed here. Atoms count as bonded within 1.22 times the sum of their covalent radii plus 0.1 Å, and hollows of different stacking aren't told apart.", "search": "The learned potential PET-MAD began 18 scans and 40 guesses with the bonds half made, and refined the lowest, which it also tried at 24 other places. Another learned potential climbed from 32 copies of the lowest tops. DFT tried 2 of the lowest paths, and a lower one may exist. Moves between sites and conformers are taken to be faster than the step. One calculator jumped between all these structures, which is the likely cause of any warning on its trajectory's energy.", "known_errors": ["Against 15 barriers of small molecules on Ru, Rh, Ir and NiAl, derived from measurements (three are those of functionals that match molecular beams, one of them RPBE), the mean absolute error was 0.41 eV (46% of the mean size) in rev-vdW-DF2, 0.50 (55%) in r²SCAN+rVV10, 0.35 (39%) in optB88-vdW and 0.16 (18%) in RPBE. On average rev-vdW-DF2 put the 7 from the gas 0.56 eV (77%) too low, the 5 splittings on the surface 0.29 eV (31%) too low and the 3 recombinations 0.28 eV (22%) too high. In rev-vdW-DF2, 29 differences between them of over 0.2 eV (0.87 on average) were 58% off, and 86% had the right sign. So rev-vdW-DF2 missed our pass mark (0.2 eV and 25%, with differences under 50% off and 85% right in sign). RPBE met it. Trends between faces are barely tested. No measured case had a halogen, a precursor or a large ligand, or was on Mo or a silicide.", "A random 162 steps were searched again on PET-MAD alone, about three times as hard and from another seed. In rev-vdW-DF2 its top was over 0.1 eV lower (about 14% of a typical barrier) in 24, and that much higher in 11. Only 10 of the lower ones were converged saddles that lead to the products, and those were at most 0.5 eV lower.", "As a test of the program alone, VASP made r²SCAN+rVV10 single points on the same structures for 1099 steps of smaller fragments without spin. Its barriers differed from our DFT code's by a mean 0.004 eV (0.6% of their mean size), and by at most 0.03."], "outcome": "The top is a saddle that was converged on DFT's forces, with a negative curvature along its mode. DFT relaxations from its two sides gave the structures before and after it. Those could stop at 0.05 eV/Å, so either may be a shelf and no true minimum.", "top_above_the_reactants_eV": {"rev-vdW-DF2": 0.42, "r²SCAN+rVV10": 0.35, "optB88-vdW": 0.51, "RPBE": 0.56, "range": "0.21 eV, 46% of their mean size (0.16 eV without RPBE)"}, "reaction_energy_eV": {"rev-vdW-DF2": -0.56, "r²SCAN+rVV10": -0.69, "optB88-vdW": -0.5, "RPBE": -0.36, "range": "0.33 eV, 63% of their mean size (0.19 eV without RPBE)", "signs": "agree"}, "rates": {"about": "By transition-state theory, at kT/h over the highest in free energy of the top and the two sides, with no tunnelling, diffusion or count of equivalent paths. Where two fragments meet, a constant is per site, and is to be multiplied by both coverages. The adsorbate's atoms vibrate harmonically on a rigid slab, with imaginary modes and those under 50 cm⁻¹ raised to that, which understates the entropy of what is loosely bound.", "°C": [200, 300, 400], "forward": {"rev-vdW-DF2_zero_point_change_to_the_top_eV": -0.12, "rev-vdW-DF2_prefactor_over_the_top_at_300_°C_per_s": "7.8e+12", "log10_rate_constant_per_s": {"rev-vdW-DF2": [9.7, 10.3, 10.7], "r²SCAN+rVV10": [10.4, 10.9, 11.3], "optB88-vdW": [8.7, 9.5, 10.0], "RPBE": [8.1, 9.0, 9.7], "range": [2.3, 1.9, 1.6], "range_without_RPBE": [1.7, 1.4, 1.3]}}, "backward": {"rev-vdW-DF2_zero_point_change_to_the_top_eV": -0.02, "rev-vdW-DF2_prefactor_over_the_top_at_300_°C_per_s": "1.3e+13", "log10_rate_constant_per_s": {"rev-vdW-DF2": [2.9, 4.7, 6.0], "r²SCAN+rVV10": [2.2, 4.2, 5.5], "optB88-vdW": [2.5, 4.4, 5.7], "RPBE": [3.4, 5.1, 6.3], "range": [1.2, 0.9, 0.8], "range_without_RPBE": [0.7, 0.5, 0.5]}}}, "in_rev-vdW-DF2": {"apart": {"(EtCp)*": "C to 1 Ir (×5)", "cyclo[C(CHCH3)CHCHCHCH]*": "C to 1 Ir (×5)", "H*": "H to 1 Ir"}, "along_the_path": {"before": {"eV_against_the_top_on_the_structures_mesh": -0.41, "parting_C5–H7_Å": 1.11, "bonded": "C to 1 Ir (×5)"}, "top": {"eV_against_the_top_on_the_structures_mesh": 0.0, "parting_C5–H7_Å": 1.39, "bonded": "C to 1 Ir (×5); H to 1 Ir"}, "after": {"eV_against_the_top_on_the_structures_mesh": -0.74, "parting_C5–H7_Å": 2.47, "bonded": "C to 1 Ir (×5); H to 3 Ir"}}, "at_the_top": {"bonds_to_the_slab_Å": {"C5–Ir(s)": [2.38], "H7–Ir(s)": [1.66], "C9–Ir(s)": [2.13], "C11–Ir(s)": [2.22], "C13–Ir(s)": [2.23], "C15–Ir(s)": [2.14]}, "own_bonds_Å": {"C1–C5": 1.52, "C5–H7": 1.39, "C5–C8": 1.48, "C8–C9": 1.47, "C9–C11": 1.49, "C11–C13": 1.43, "C8–C15": 1.46, "C13–C15": 1.49}, "bader_charge_e": -0.02, "bader_charges_e": {"C1": 0.03, "C5": -0.05, "C8": -0.05, "C9": -0.09, "C11": -0.08, "C13": -0.08, "C15": -0.09}, "work_function_eV": {"clean": 5.75, "with_it": 4.21}, "d_band_centre_of_the_bonded_atoms_when_clean_eV": -2.13, "largest_move_of_a_slab_atom_Å": 0.21, "wavenumbers_cm-1": "546i 70 120 128 148 221 250 303 360 405 430 488 533 595 609 681 749 799 818 833 881 898 942 947 951 1021 1036 1041 1129 1140 1192 1249 1271 1313 1337 1357 1368 1426 1432 1954 2921 2958 2986 3014 3047 3072 3088 3099", "structure_Å": "C1 0.00 0.00 3.29; H2 -0.98 0.47 3.47; H3 0.47 -0.22 4.26; H4 0.63 0.73 2.75; C5 -0.16 -1.29 2.49; H6 -0.86 -1.99 2.96; H7 -1.18 -0.84 1.65; C8 1.09 -2.00 2.16; C9 1.21 -3.46 2.11; H10 0.48 -4.07 2.65; C11 2.66 -3.78 2.21; H12 3.01 -4.71 2.66; C13 3.40 -2.55 2.23; H14 4.38 -2.43 2.68; C15 2.43 -1.42 2.14; H16 2.65 -0.48 2.66; Ir(s) -0.53 -1.11 0.14; Ir(s) 0.83 -3.54 0.02; Ir(s) 3.59 -3.49 0.21; Ir(s) 2.26 -1.07 0.04"}}, "run_times": ["a search for a fragment's poses with the learned potential PET-MAD (112 atoms): 330 s on 16 vCPUs (AMD EPYC).", "a search for a step's saddles with the learned potential PET-MAD (112 atoms): 1,686 s on 16 vCPUs (AMD EPYC).", "rev-vdW-DF2 search for a saddle and its ends in our DFT code, with the learned potential PET-MAD choosing the steps (112 atoms): 1,282 s on 16 vCPUs (AMD EPYC).", "rev-vdW-DF2 relaxation of a slab in our DFT code (96 atoms): 58 s on 16 vCPUs (AMD EPYC).", "rev-vdW-DF2 single point on a slab in our DFT code, with a search for lower electronic states, 3 runs (96 to 112 atoms): 37 to 718 s each on 16 vCPUs (AMD EPYC).", "r²SCAN+rVV10 single point on a slab in our DFT code, with a search for lower electronic states, 2 runs (96 to 112 atoms): 276 to 313 s each on 16 vCPUs (AMD EPYC).", "optB88-vdW single point on a slab in our DFT code, with a search for lower electronic states, 2 runs (96 to 112 atoms): 70 to 113 s each on 16 vCPUs (AMD EPYC).", "RPBE single point on a slab in our DFT code, with a search for lower electronic states, 2 runs (96 to 112 atoms): 52 to 77 s each on 16 vCPUs (AMD EPYC).", "searches for saddles and their ends with a learned potential, and not DFT (112 atoms): 17 s on one shared H100.", "rev-vdW-DF2 force constants of an adsorbate by finite differences in our DFT code, 3 runs (112 atoms): 999 to 1,278 s each on 16 vCPUs (AMD EPYC)."]}